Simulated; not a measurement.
{"formula": "CsCu2I3", "space_group": "Cmcm", "property": "relaxed structure and ground state", "method": {"name": "r²SCAN+rVV10", "program": "dft", "spin_orbit_shift_from": {"band gap": "r²SCAN+rVV10+SOC", "formation energy": "r²SCAN+rVV10+SOC"}, "in_general": "The crystal is relaxed with density functional theory in a plane-wave PAW code, using r²SCAN+rVV10, with spin. That is r²SCAN, a meta-GGA functional, with the nonlocal rVV10 term for dispersion forces. DFT starts from a learned potential's guess (PET-MAD or PET-OMat) where that lies near the starting structure, and from the starting structure too where the guess goes far. A few collinear magnetic orders are tried wherever a moment survives, and the relaxation keeps the starting symmetry unless such an order lowers it. All this is at 0 K, for perfectly ordered crystals, without zero-point energy, spin–orbit coupling or a Hubbard U.", "caveats": ["r²SCAN binds monovalent Cu in halides too weakly against divalent Cu and the metal, by 0.3 to 0.5 eV for each Cu atom in our tests against measurement. So it makes the real CuCl, CuBr and CuI unstable, and halides with less Cu too stable."]}, "notes": ["r²SCAN binds monovalent Cu in halides too weakly against divalent Cu and the metal, by 0.3 to 0.5 eV for each Cu atom in our tests against measurement. So it makes the real CuCl, CuBr and CuI unstable, and halides with less Cu too stable."], "structure": {"cell": {"a": 10.077, "b": 13.066, "c": 6.178}, "sites": [["Cs", "4c", 0, 0.1625, 0.25], ["Cu", "8e", 0.3709, 0, 0], ["I", "4c", 0, 0.63, 0.25], ["I", "8g", 0.2219, 0.8846, 0.25]], "relaxed_in": "r²SCAN+rVV10", "starting_structure": "a measured one from the Crystallography Open Database", "before_relaxation": {"space_group": "Cmcm", "cell": {"a": 10.548, "b": 13.172, "c": 6.097}, "sites": [["Cs", "4c", 0, 0.1722, 0.25], ["Cu", "8e", 0.351, 0, 0], ["I", "4c", 0, 0.6204, 0.25], ["I", "8g", 0.217, 0.881, 0.25]]}}, "values": {"volume_Å3_per_atom": 33.89, "density_g_per_cm3": 5.23, "formation_energy_eV_per_atom": -0.726, "cohesive_energy_eV_per_atom": 2.96, "band_gap_eV": 2.35, "least_direct_gap_eV": 2.35, "formation_energy_with_spin_orbit_eV_per_atom": -0.712, "band_gap_with_spin_orbit_eV": 2.28, "magnetic_order": "none"}, "measured": ["Measured at an unlisted temperature: a = 10.548 Å, b = 13.172 Å and c = 6.097 Å (Jiang et al., RSC Advances, 2023; COD 7246302). The relaxed volume is 4.0% smaller. In the measured cell, the relaxed fractional coordinates put every atom within 0.21 Å of its measured place. One Cu atom's 3 nearest Cu in the measured crystal lie at a mean of 3.08 Å, and in the relaxed one the same atoms lie at a mean of 2.93 Å. Either the calculation or the measurement may be at fault, since published coordinates are often much less sure than the cell."], "notes_on_the_results": {"notes": ["Relaxed CsCu₂I₃: space group Cmcm, 12 atoms in the primitive cell, 33.89 Å³ per atom, 5.23 g/cm³", "Neighbours: Cs has 10 I at 3.86 to 4.26 Å [2 more I at 5.06 Å]. Cu has 3 Cu (1 at 2.60 and 2 at 3.09 Å) and 4 I (2 at 2.63 and 2 at 2.64 Å) [CuI₄ tetrahedron, angles 105 to 121°]. I1 has 4 Cu at 2.64 Å and 2 Cs at 4.11 Å. I2 has 2 Cu at 2.63 Å (72° apart) and 4 Cs (2 at 3.86, 1 at 4.03 and 1 at 4.26 Å).", "DFT ends in this structure both from the starting structure and from a learned potential's guess.", "Formation energy: −0.726 eV per atom, from bcc Cs (space group Im-3m), fcc Cu (space group Fm-3m) and solid I₂ (space group Cmce).", "Magnetism: no moments survive from a start with parallel spins.", "Band gap (r²SCAN+rVV10): 2.35 eV, direct, at Γ.", "Band gap in r²SCAN+rVV10, with spin–orbit coupling: 2.28 eV, against 2.35 eV without it. With it the gap is direct, or nearly so.", "In r²SCAN+rVV10 the coupling raises the formation energy by 0.014 eV per atom, to −0.712."]}, "run_times": {"this_calculation": ["r²SCAN+rVV10 single point, 4 runs (12 atoms): from 9 s to 34 s (both of those: 24 k-points, spin-polarised) on 4 vCPUs, summing to 78 s.", "r²SCAN+rVV10 relaxation, 2 runs (12 atoms): 24 s (16 k-points, 8 steps) and 33 s (24 k-points, 9 steps) on 4 vCPUs.", "r²SCAN+rVV10 single point with band energies, 2 runs (12 atoms, 24 k-points): 12 s (bands at 33 k-points) and 13 s (bands at 9 k-points) on 4 vCPUs.", "r²SCAN+rVV10+SOC single point with band energies (12 atoms, 16 k-points, bands at 10 k-points): 43 s on 4 vCPUs (Intel Xeon 6975P-C).", "Together these used 14 vCPU-minutes."]}}